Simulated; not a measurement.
{"formula": "Er5Pt2Bi", "space_group": "I4/mcm", "property": "Bader charges", "method": {"name": "r²SCAN, with Bader's analysis of the density", "program": "our DFT code", "known_error": "In our tests on ten compounds of lanthanides with 4f in the core, our DFT code's charge on the lanthanide was 0.03 to 0.08 e higher than VASP's, and no other element's differed by more."}, "notes": ["Sites are numbered by element in the order of the structure's list, and are given only where an element's atoms differ by 0.05 e or more.", "A Bader charge is not an oxidation state: in a salt it's usually smaller, and in an alloy it also counts how the atoms share the space.", "Our own script averages the atoms' charges, and gives any maximum of the density on a bond between two like atoms of a non-metal or metalloid to those atoms.", "Electrons between the atoms, as in an electride, count as an atom's unless the density has a maximum there.", "The values leave out spin–orbit coupling.", "The remaining notes are on the crystal's structure and ground state.", "Er is calculated as trivalent, with its 4f electrons held in the core, so their moment and levels are left out. Its PAW file is pslibrary's, regenerated with an added f projector that was set by agreement with VASP.", "The ground state's values with spin–orbit coupling are our DFT code's without it, plus the changes that VASP finds in r²SCAN, since our DFT code can't add it with our PAW files that hold 4f electrons in the core."], "values": {"mean_charges_e": {"Er": 1.36, "Pt": -2.41, "Bi": -1.97}, "charges_of_unlike_sites_e": {"Er1": 1.44, "Er2": 1.34}, "mean_basin_volumes_Å3": {"Er": 19.1, "Pt": 31.8, "Bi": 42.1}}, "structure": {"cell": {"a": 7.715, "c": 13.523}, "sites": [["Er", "4c", 0, 0, 0], ["Er", "16l", 0.1549, 0.6549, 0.1361], ["Pt", "8h", 0.3601, 0.8601, 0], ["Bi", "4a", 0, 0, 0.25]], "relaxed_in": "r²SCAN", "starting_structure": "a calculated one from the Materials Project"}, "ground_state": {"method": "r²SCAN", "program": "our DFT code", "energy_above_hull_meV_per_atom": 14, "magnetic_order_without_4f_moments": "none"}, "run_times": {"this_property": ["Our DFT code, r²SCAN single point with Bader charges (16 atoms, 245 k-points): 66 s on 4 vCPUs (AMD EPYC)."]}}